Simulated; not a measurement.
{"series": "Rh on Bi's site in different crystals", "what_changes": "the host, in order of its band gap", "about": "These values are gathered from the members' own records, and the series may have further members that aren't given here. A pair of members is compared in the methods that have both. The methods disagree on it if two put it in opposite orders, each by more than any stated margin, and it's otherwise too close to tell if one is within that margin. Signs are counted likewise. A percentage is null where the mean size is within the margin. Agreement between methods doesn't show that they're right.", "quantities": [{"quantity": "formation energy from the elements at 0 K, with the Fermi level in mid-gap, in eV", "methods_and_checks": ["The guest comes from its element at 0 K, and any atom that it replaces returns to its own, so no compound limits their chemical potentials. The Fermi level is in the middle of HSE06's gap, and each method has its own lowest charge there. The elements have r²SCAN's structures and magnetic orders in each method, but for weak moments and moves worth under 0.05 eV, and any change that r²SCAN found in a larger supercell is added in each. Unless it's noted otherwise, the r²SCAN and rev-vdW-DF2 values are VASP's, shifted by our DFT code's difference from it on single points in r²SCAN. The HSE06 value comes from the same code and supercells as its levels, with no dispersion forces. The rev-vdW-DF2 value comes from single points in VASP on r²SCAN's structures and spins, at each charge within 0.5 eV of the lowest in r²SCAN. HSE06's and rev-vdW-DF2's formation energies haven't been checked against measurements."], "members": [{"member": "BiSbTe3 (P2/m)", "note": "HSE06's value rests on elemental Rh, and a hybrid is poorly suited to a metal with partly filled d bands.", "r²SCAN+rVV10": 0.27, "HSE06": -0.35, "rev-vdW-DF2": 0.33}, {"member": "Bi2Se3 (R-3m)", "note": "HSE06's value rests on elemental Rh, and a hybrid is poorly suited to a metal with partly filled d bands.", "r²SCAN+rVV10": 0.75, "HSE06": 0.06, "rev-vdW-DF2": 0.77}, {"member": "Bi2Te3 (R-3m)", "note": "HSE06's value rests on elemental Rh, and a hybrid is poorly suited to a metal with partly filled d bands.", "r²SCAN+rVV10": 0.46, "HSE06": -0.19, "rev-vdW-DF2": 0.57}], "agreement": {"margin": 0.1, "all methods": {"on_each_member's_sign": {"agree": 0, "disagree": 2, "too_close_to_tell": 1}, "on_each_pair's_order": {"agree": 3, "disagree": 0}}, "HSE06 against r²SCAN+rVV10": {"on_each_member's_sign": {"agree": 0, "disagree": 2, "too_close_to_tell": 1}, "on_each_pair's_order": {"agree": 3, "disagree": 0}, "mean_difference": -0.653, "mean_absolute_difference_as_percent_of_the_mean_size": 132.4, "mean_absolute_difference_in_changes_between_members_as_percent_of_their_mean_size": 14.6}, "rev-vdW-DF2 against r²SCAN+rVV10": {"on_each_member's_sign": {"agree": 3, "disagree": 0}, "on_each_pair's_order": {"agree": 3, "disagree": 0}, "mean_difference": 0.0633, "mean_absolute_difference_as_percent_of_the_mean_size": 12.8, "mean_absolute_difference_in_changes_between_members_as_percent_of_their_mean_size": 18.7}}}]}